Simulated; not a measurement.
{"formula": "K3BN2", "space_group": "R-3c", "property": "Bader charges", "method": {"name": "r²SCAN, with Bader's analysis of the density", "program": "our DFT code", "known_error": "In our tests on over 100 crystals, our DFT code's and VASP's mean charges of an element differed by 0.01 e in the median, and by about 0.3 e at most, in perchlorates, where our DFT code's match a calculation with all the electrons."}, "notes": ["A Bader charge is not an oxidation state: in a salt it's usually smaller, and in an alloy it also counts how the atoms share the space.", "Our own script averages the atoms' charges, and gives any maximum of the density on a bond between two like atoms of a non-metal or metalloid to those atoms.", "The remaining notes are on the crystal's structure and ground state.", "The gap in r²SCAN is typically 20 to 30% too narrow, by our tests."], "structure": {"cell": {"a": 7.702, "c": 13.379}, "sites": [["K", "18e", 0.2676, 0, 0.25], ["B", "6b", 0, 0, 0], ["N", "12c", 0, 0, 0.101]], "relaxed_in": "r²SCAN", "starting_structure": "a calculated one from the Alexandria database"}, "values": {"mean_charges_e": {"K": 0.79, "B": 2.04, "N": -2.2}, "mean_basin_volumes_Å3": {"K": 20.5, "B": 3.8, "N": 24.7}}, "ground_state": {"method": "r²SCAN", "program": "our DFT code", "energy_above_hull_meV_per_atom": 0, "magnetic_order": "none"}, "run_times": {"this_property": ["Our DFT code, r²SCAN single point with Bader charges (12 atoms, 175 k-points): 14 s on 4 vCPUs (Intel Xeon)."]}}